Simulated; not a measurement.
{"formula": "K2SnSb2Se6", "space_group": "P-3", "property": "relaxed structure and formation energy", "method": {"name": "r²SCAN+rVV10", "program": "dft"}, "notes": ["A learned potential took the relaxation's first steps, and DFT finished it. No distortion of lower symmetry was looked for, except any that an order of spins or orbitals brings, so the crystal may be unstable against one.", "The values with spin–orbit coupling rest on a further run, with no atom moved. All the others leave it out.", "The hull is built from a list of measured and predicted phases of these elements, in the same method. Most of those were relaxed by a learned potential and then loosely by DFT, which in a few left the potential's cell as it was.", "Our list of phases has no other structure of this formula, so none was compared.", "Without spin–orbit coupling, a narrow gap in r²SCAN+rVV10 of a compound of Sb, Te, Hg or Tl can be too wide as well as too narrow."], "structure": {"cell": {"a": 7.176, "c": 7.472}, "sites": [["K", "2d", "1/3", "2/3", 0.429], ["Sn", "1a", 0, 0, 0], ["Sb", "2d", "1/3", "2/3", 0.962], ["Se", "6g", 0.0807, 0.3283, 0.7748]], "relaxed_in": "r²SCAN+rVV10", "before_relaxation": {"source": "a calculated one, made by putting other elements into a structure from the Materials Project or the Crystallography Open Database and relaxing it with the learned potential PET-OMat", "space_group": "P-3", "cell": {"a": 7.244, "c": 7.783}, "sites": [["K", "2d", "1/3", "2/3", 0.4462], ["Sn", "1a", 0, 0, 0], ["Sb", "2d", "1/3", "2/3", 0.9774], ["Se", "6g", 0.063, 0.3323, 0.7894]]}}, "values": {"formation_energy_eV_per_atom": -0.71, "energy_above_hull_meV_per_atom": 8, "cohesive_energy_eV_per_atom": 3.17, "band_gap_eV": 0.87, "gap_is_direct": false, "least_direct_gap_eV": 1.27, "density_g_per_cm3": 4.56, "volume_Å3_per_atom": 30.29, "magnetic_order": "none", "formation_energy_with_spin_orbit_eV_per_atom": -0.705, "band_gap_with_spin_orbit_eV": 0.87, "least_direct_gap_with_spin_orbit_eV": 1.27, "dimensions_of_bonding": 3, "is_polar": false, "nearest_neighbours_Å": {"Sb–Se": 2.6, "Sn–Se": 2.71, "K–Se": 3.35}, "neighbours": {"K": "6 Se (3 at 3.35 and 3 at 3.38 Å)", "Sn": "6 Se at 2.71 Å [SnSe₆ octahedron, angles 86 to 94°]", "Sb": "3 Se at 2.60 Å [SbSe₃ trigonal pyramid]", "Se": "1 Sb at 2.60 Å, 1 Sn at 2.71 Å (Sb–Se–Sn 103°) and 2 K at 3.35 and 3.38 Å"}, "shortest_distances_of_other_pairs_Å": {"K–Sb": 3.49}, "lowest_mixture_of_other_formulas": [{"formula": "K2Sb4Se7", "space_group": "C2/c", "share_of_atoms": 0.591, "formation_energy_eV_per_atom": -0.616, "structure_is_by_analogy": true}, {"formula": "K2Sn2Se5", "space_group": "C2/c", "share_of_atoms": 0.409, "formation_energy_eV_per_atom": -0.865, "structure_is_from": "the Materials Project"}], "energy_above_that_mixture_meV_per_atom": 8}, "notes_on_the_results": {"notes": ["Through its 6 Se, Sn shares corners with 6 Sb. Through its 3 Se, Sb shares corners with 3 Sn. That count leaves out K.", "The formation energy is relative to bcc K, grey Sn, rhombohedral Sb and trigonal Se.", "No moments survive from a start with parallel spins.", "The band gap is indirect, from a point near k = (0.29, −0.06, 0.41) to Γ. The least direct gap lies at a point near k = (0.08, 0, 0). Here k is in the reciprocal axes of the conventional cell."], "on_the_method": {"known_error": "On compounds with a large volume per atom in our tests, it missed measured formation enthalpies by 0.06 eV per atom and volumes by 1.7% on average. Its competing phases and elements may have used any of our builds. Put on one zero, their energies agreed within 0.13 meV per atom in nine of ten, but about one magnetic run in fifty ended in another state."}}, "run_times": {"relaxation_and_ground_state": ["The learned potential PET-MAD, first guess at the structure, which DFT may not use (11 atoms): 12 s on 4 vCPUs (AMD EPYC).", "r²SCAN+rVV10 single point, 3 runs (11 atoms): from 7 s (4×4×4 k-mesh) to 11 s (36 k-points, spin-polarised) on 4 vCPUs, summing to 27 s.", "r²SCAN+rVV10 relaxation (11 atoms, 4×4×4 k-mesh, 6 steps): 24 s on 4 vCPUs (Intel Xeon 6975P-C).", "r²SCAN+rVV10 single point with band energies (11 atoms, 81 k-points, bands at 95 k-points): 8 s on 16 vCPUs (AMD EPYC).", "r²SCAN+rVV10 single point with band energies, 3 runs (11 atoms, 81 k-points): from 10 s (bands at 42 k-points) to 25 s (bands at 46 k-points) on 4 vCPUs, summing to 48 s.", "r²SCAN+rVV10+SOC single point with band energies (11 atoms, 4×4×4 k-mesh, bands at 12 k-points): 44 s on 4 vCPUs (Intel Xeon 6975P-C).", "Together these used 12 vCPU-minutes."]}}